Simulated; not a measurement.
{"formula": "MgHgZn2Se4", "space_group": "I-42m", "property": "effective masses", "method": {"name": "r²SCAN+rVV10 without spin–orbit coupling or phonons, as the bare bands' conductivity masses, averaged over each edge's carriers at 300 K", "program": "The DFT code and BoltzTraP2 26.3.1", "known_error": "In our tests against HSE06 with spin–orbit coupling, r²SCAN's mean masses were 8% off for the electrons of 12 semiconductors and 13% off for the holes of nine, which were mostly too light."}, "notes": ["A carrier's mass is the harmonic mean over directions.", "The distance to the next band is the least at one k-point, among the states within 0.1 eV of the edge.", "Spin–orbit coupling on its heavy atoms can change the masses markedly.", "Spin–orbit coupling splits a degenerate valence top, and can make the holes' density-of-states mass lighter.", "The remaining notes are on the crystal's structure and ground state.", "The gap in r²SCAN+rVV10 is typically 20 to 30% too narrow, by our tests.", "With spin–orbit coupling a gap in r²SCAN+rVV10 is usually too narrow, so it needn't be nearer the real one than the gap without."], "structure": {"cell": {"a": 5.791, "c": 11.837}, "sites": [["Mg", "2a", 0, 0, 0], ["Hg", "2b", 0, 0, 0.5], ["Zn", "4d", 0, 0.5, 0.25], ["Se", "8i", 0.2421, 0.2421, 0.1353]], "relaxed_in": "r²SCAN+rVV10", "starting_structure": "a calculated one from the Alexandria database"}, "values": {"electron_mass_mₑ": 0.14, "electron_masses_by_direction_mₑ": {"in the ab plane": 0.14, "along c": 0.15}, "electron_density_of_states_mass_mₑ": 0.13, "effective_density_of_conduction_states_at_300_K_per_cm3": 1.2e+18, "conduction_bottom_at": "Γ", "distance_to_the_next_conduction_band_eV": 1.92, "hole_mass_mₑ": 0.72, "hole_masses_by_direction_mₑ": {"in the ab plane": 0.68, "along c": 0.84}, "hole_density_of_states_mass_mₑ": 1.6, "effective_density_of_valence_states_at_300_K_per_cm3": 5.3e+19, "valence_top_at": "Γ", "distance_to_the_next_valence_band_eV": 0.0}, "ground_state": {"method": "r²SCAN+rVV10", "program": "dft", "energy_above_hull_meV_per_atom": 29, "magnetic_order": "none"}, "notes_on_the_results": {"notes": ["Two bands meet at the valence top."]}, "run_times": {"this_property": ["r²SCAN+rVV10 single point with band energies (8 atoms, 75 k-points, bands at 30 k-points): 14 s on 4 vCPUs (AMD EPYC).", "r²SCAN+rVV10 single point with band energies, 5 runs (8 atoms, 75 k-points): from 14 s (bands at 255 k-points) to 35 s (bands at 320 k-points) on 16 vCPUs (AMD EPYC), summing to 2.2 min.", "BoltzTraP2, band interpolation and Boltzmann transport (8 atoms, 4 bands, 646 irreducible k-points): 21 s on 4 vCPUs (AMD EPYC).", "Together these used 37 vCPU-minutes."]}}